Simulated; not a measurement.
{"material": "amorphous Si₆₆H₃₄ at 2.218 g/cm³", "nominal_atomic_percent": {"H": 34.0, "Si": 66.0}, "how_its_cells_were_made": "Learned potentials (NEPs) cooled 6 melts of about 130 atoms (starting temperature 1800 to 2100 K) at 4 to 300 K/ps, at the stated density. Of several coolings of each, the amorphous one of lowest energy was annealed by the learned potential PET-MAD. The amorphous ones were 5 from NEP89 and 1 from the NEP fitted to PBEsol. VASP, in r²SCAN+rVV10 without spin, then relaxed each glass's atoms at 0 K. Springs hindered gas molecules from forming while it was hot. The density is an input. So fast a quench leaves far more dangling bonds than a real film has, and the composition may really crystallise or unmix.", "cells": 6, "density": {"method": "It's an input.", "g_per_cm3": 2.22}, "pressure": {"method": "The static pressure at that density, in r²SCAN+rVV10 by our DFT code.", "known_error": "It was within 1.5 GPa of VASP's in 19 films. It depends on the quench, and isn't a prediction of a deposited film's stress.", "gpa": 6.5}, "thermal_conductivity": {"method": "Calculated by the harmonic theory of Allen and Feldman, in r²SCAN+rVV10 without spin, by our plane-wave PAW DFT code. That relaxed each cell's atoms again at its volume, to 0.003 eV/Å, and found its force constants by perturbation theory, at 500 eV and the k-point (¼, ¼, ¼). They were interpolated to 4×4×4 wavevectors, with the long-ranged forces of the Born charges. Those forces are left out in cells 1 and 4, where the filled and empty levels at that k-point, which may be a defect's, lie within 0.5 eV, and the levels there are smeared by 0.05 eV. A mode's diffusivity sums its couplings to the others by the heat flux, and we gave that sum's delta function a Gaussian's standard deviation of 1.1 to 1.2 meV, which is four spacings of the lower half of the modes. The modes have Bose–Einstein statistics, and the structure is frozen at every temperature. Anharmonicity, the long free paths of sound waves, any electrons' heat and a film's interfaces are left out.", "known_error": "It failed its check, and can read far too low. For 17 films of silicon nitride, silicon and carbon at room temperature, it gave a median 0.7 of the measured value, and 0.4 to 1.0 for eight in ten. It told them apart no better than one constant does. Hydrogenated silicon came out at a third of the measured value, and a bulk diamond-like carbon at under a tenth. Three carbon films read 0.8 to 1.5 at room temperature, and 0.4 to 0.9 at 100 K.", "numerical_tests": "In tests on ten networks' cells, more k-points moved the value at 300 K by 1% or less, and the Born charges' forces by up to 3%. Twice the atoms raised silicon's by 11%. VASP's force constants, with our own sum, agreed within about 1% in one cell.", "cautions": ["Some of these results are doubtful; see the notes after them."], "at_300_k_w_per_m_k": 0.581, "its_standard_error_over_the_cells": 0.01, "by_cell_at_300_k_w_per_m_k": {"1": 0.544, "2": 0.572, "3": 0.622, "4": 0.603, "5": 0.566, "6": 0.581}, "thermal_diffusivity_at_300_k_mm2_per_s": 0.31, "by_temperature_w_per_m_k": {"100 K": 0.355, "150 K": 0.453, "200 K": 0.515, "250 K": 0.555, "300 K": 0.581, "400 K": 0.613, "500 K": 0.629, "600 K": 0.639}, "notes_on_the_results": {"cautions": ["In cells 2, 3 and 6, halving or doubling the Gaussian changes the value at 100 K by 11 to 13%."]}}, "minimum_thermal_conductivity": {"method": "Cahill and Pohl's formula, for comparison, with the speeds of sound from Voigt's averages of VASP's r²SCAN+rVV10 elastic constants. For those a learned potential proposed how the ions follow a strain.", "known_error": "For 17 films, the value at 300 K was a median 0.75 of the measured one, and 0.55 to 1.5 for eight in ten. It told them apart no better than one constant does.", "longitudinal_and_transverse_speeds_km_per_s": [7.24, 4.05], "at_300_k_w_per_m_k": 1.2, "at_high_temperature_w_per_m_k": 1.5}, "thermodynamics": {"method": "Our harmonic sums over the same r²SCAN+rVV10 modes of our DFT code, at constant volume.", "known_error": "They weren't checked against measurements. They leave out anharmonicity, expansion, the glass transition and the configurational entropy.", "heat_capacity_j_per_g_k": {"100 K": 0.318, "150 K": 0.492, "200 K": 0.642, "250 K": 0.758, "300 K": 0.846, "400 K": 0.963, "500 K": 1.04, "600 K": 1.09}, "vibrational_entropy_at_300_k_j_per_k_and_mole_of_atoms": 15.6, "zero_point_energy_mev_per_atom": 112.0}, "vibrations": {"method": "Our sums over the same harmonic r²SCAN+rVV10 modes and Allen–Feldman diffusivities of our DFT code, with the cells pooled. A participation ratio is 1 where all atoms share a mode's energy equally.", "known_error": "They weren't checked against measurements. In four cells of various glasses, VASP's wavenumbers agreed within about 5 cm⁻¹ (root mean square). So small a cell describes the lowest band poorly, and overstates a localised mode's participation ratio.", "columns": ["per cent of the modes", "their mean diffusivity in mm²/s", "per cent of the conductivity at 300 K", "their mean participation ratio at Γ", "per cent of the infrared intensity at Γ, by the Born charges of cells 2, 3, 5 and 6"], "by_wavenumber_per_cm": {"0 to 100": [4.9, 0.95, 23.3, 0.36, 0.5], "100 to 200": [19.4, 0.462, 43.3, 0.38, 1.7], "200 to 300": [7.9, 0.283, 10.0, 0.26, 1.2], "300 to 400": [9.4, 0.259, 9.8, 0.32, 1.7], "400 to 500": [16.0, 0.15, 8.4, 0.31, 4.0], "500 to 600": [14.6, 0.081, 3.5, 0.21, 12.5], "600 to 700": [8.4, 0.066, 1.3, 0.09, 25.8], "700 to 800": [4.4, 0.032, 0.3, 0.05, 11.6], "800 to 900": [2.2, 0.015, 0.0, 0.04, 4.2], "900 to 1000": [1.2, 0.005, 0.0, 0.03, 2.0], "1000 to 1100": [0.2, 0.003, 0.0, 0.02, 0.2], "1400 to 1500": [0.1, 0.006, 0.0, 0.01, 1.5], "1700 to 1800": [0.1, 0.011, 0.0, 0.01, 2.6], "1900 to 2000": [0.1, 0.001, 0.0, 0.01, 0.7], "2000 to 2100": [1.1, 0.003, 0.0, 0.01, 6.3], "2100 to 2200": [6.3, 0.005, 0.0, 0.01, 16.3], "2200 to 2300": [3.6, 0.005, 0.0, 0.02, 4.4]}}, "dielectric_response": {"method": "Perturbation theory in r²SCAN+rVV10 by our DFT code, on a shifted 2×2×2 mesh, with the ions' part from the harmonic modes at Γ. One soft mode can dominate that part in a cell, so these are medians over cells 2, 3, 5 and 6.", "known_error": "These weren't checked against measurements, and defect levels in a quenched cell's gap can inflate them. In 16 cells the electronic constant was a median 7% above that of a method in VASP, and the static one 11%.", "electronic_dielectric_constant": 13.4, "static_dielectric_constant": 15.8, "mean_born_charges_e": {"H": -0.68, "Si": 0.35}}, "run_times": ["r²SCAN+rVV10 relaxation, perturbation theory and Allen–Feldman sums in our DFT code, 2 runs (130 atoms): 1,610 to 1,636 s each on 16 vCPUs (AMD EPYC).", "r²SCAN+rVV10 relaxation, perturbation theory with a field and Allen–Feldman sums in our DFT code, 4 runs (129 to 130 atoms): 1,653 to 1,733 s each on 16 vCPUs (AMD EPYC)."]}